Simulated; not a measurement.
{"formula": "MgGeP2", "space_group": "P-4m2", "property": "spin–orbit splittings at the band edges", "method": {"name": "r²SCAN with spin–orbit coupling", "program": "dft", "known_error": "In our tests on 11 semiconductors with no atom heavier than tellurium, r²SCAN's split-off energies were typically 5% under the measured ones (in Carrier and Wei, arXiv:cond-mat/0403409), while its gaps are usually too narrow, and its spin splittings have had only one test against measurement (Sakano et al., arXiv:1205.3005)."}, "notes": ["The bands, and so the gap, were made self-consistent with spin–orbit coupling, with no atom moved."], "structure": {"cell": {"a": 3.85, "c": 5.927}, "sites": [["Mg", "1a", 0, 0, 0], ["Ge", "1c", 0.5, 0.5, 0.5], ["P", "2g", 0, 0.5, 0.2693]], "relaxed_in": "r²SCAN", "starting_structure": "a calculated one from the Materials Project"}, "values": {"r²SCAN_gap_without_the_coupling_eV": 0.57, "r²SCAN_gap_with_the_coupling_eV": 0.56, "valence_top_at": "Γ", "conduction_bottom_at": "R", "valence_spin_splitting_meV": 0, "valence_spin_splitting_coefficient_α_eV_Å": "under 0.05", "conduction_spin_splitting_meV": 0, "conduction_spin_splitting_coefficient_α_eV_Å": "under 0.05"}, "measured": ["Measured on MgGeP2 (sphalerite, F-43m): band gap 2.0 eV."], "ground_state": {"method": "r²SCAN", "program": "dft", "energy_above_hull_meV_per_atom": 72, "magnetic_order": "none"}, "notes_on_the_results": {"notes": ["Without the coupling, neither edge is a threefold level that lies clear of the other bands, so no split-off energy is given.", "Spins at the valence edge: the band's two branches lie within 1 meV of each other. Near Γ they have no splitting that is linear in k, or one with a coefficient under 0.05 eV Å. The fit gives about 0.035, which is too small to be resolved here.", "Spins at the conduction edge: the band's two branches lie within 1 meV of each other. Near R they have no splitting that is linear in k, or one with a coefficient under 0.05 eV Å. The fit gives about 0.007, which is too small to be resolved here.", "The remaining notes are on the crystal's structure and ground state.", "Another structure of this formula, one from the Materials Project in space group I-42d, lies 68 meV per atom below the crystal.", "At its size, the gap in r²SCAN is typically 20 to 40% too narrow, by our tests, and can be under half the real one."]}, "run_times": {"this_property": ["r²SCAN+SOC single point with band energies (4 atoms, 150 k-points, with a search for the band edges over many further k-points): 8 s on 16 vCPUs (AMD EPYC)."]}}